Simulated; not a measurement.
{"formula": "YbBiBr6", "space_group": "R3", "property": "band gap", "method": {"name": "HSE06, without phonons or spin–orbit coupling", "program": "dft", "known_error": "We have no test on such magnets, and in our tests on 44 magnetic insulators of 3d metals HSE06 missed the measured gap by 0.7 eV on average."}, "notes": ["Whether the gap is direct is judged in the zone of the magnetic cell, which is twice as large as the crystal's primitive cell and folds its bands.", "Spin–orbit coupling, which is left out, may narrow this gap.", "In our tests on 266 insulators with bismuth, it took 0.45 eV off the gap in the median, and up to 1.7.", "The remaining notes are on the crystal's structure and ground state.", "r²SCAN binds trivalent Yb too weakly, by about 0.6 eV for each Yb atom beyond its usual error, and divalent YbCl₂ by 0.4, in our tests against measurement. It also puts Yb's filled 4f levels too high, which narrows the gap of a compound of divalent Yb or closes it.", "r²SCAN+rVV10 can choose the wrong magnetic order, or give one to a crystal that really has none."], "structure": {"cell": {"a": 7.085, "c": 18.667}, "sites": [["Yb", "3a", 0, 0, 0], ["Bi", "3a", 0, 0, 0.3325], ["Br", "9b", 0.0091, 0.3481, 0.7513], ["Br", "9b", 0.0126, 0.6668, 0.5822]], "relaxed_in": "r²SCAN+rVV10", "starting_structure": "a guess, made by putting other elements into another crystal's structure, and relaxing or resizing it with learned potentials"}, "values": {"band_gap_eV": 2.21, "gap_type": "indirect, but nearly direct", "least_direct_gap_eV": 2.22, "band_gap_with_spin_orbit_eV": null, "sizes_of_the_largest_moments_within_atomic_spheres_μB": {"Yb": 0.98}}, "ground_state": {"method": "r²SCAN+rVV10", "program": "dft", "energy_above_hull_meV_per_atom": 1, "band_gap_eV": 0.15, "band_gap_with_spin_orbit_eV": 0.1, "magnetic_order": "antiferromagnetic"}, "notes_on_the_results": {"notes": ["HSE06 with spin–orbit coupling isn't set up here for magnets. The change that the coupling makes in r²SCAN+rVV10 would leave a gap of 2.16 eV, but what it does to this partly filled shell there needn't hold in HSE06."]}, "run_times": {"this_property": ["HSE06 single point with band energies, 4 runs (16 atoms, 18 k-points, spin-polarised): from 17 min (bands at 10 k-points) to 25 min (bands at 21 k-points) on 32 vCPUs, summing to 84 min."]}}